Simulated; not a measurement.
{"formula": "Er2CdS4", "space_group": "Fd-3m", "property": "large polarons", "method": {"name": "r²SCAN, by Fröhlich's model and Feynman's solution of it, from the band masses, the Born charges and the vibrations at Γ", "program": "our DFT code", "known_error": "In our tests on six simple semiconductors and halides, the electrons' coupling lay within 20% of the value that follows from measurements in five (listed by Devreese, arXiv:cond-mat/0004497) and was half of it in CuCl (whose measured phonon we took from memory), and holes, edges of d or f bands and compounds of Pb, Bi or Po weren't tested; none of those tests used our PAW files with 4f in the core."}, "notes": ["With 4f held in the core, the band edges are those of the other electrons, and the real crystal may have a 4f level between them.", "Masses are in electron masses, at the polar phonons' energy from each band edge, and α is the Fröhlich coupling. The model leaves out short-range forces, which can trap a carrier whatever its α.", "The remaining notes are on the crystal's structure and ground state.", "Er is calculated as trivalent, with its 4f electrons held in the core, so their moment and levels are left out. Its PAW file is pslibrary's, regenerated with an added f projector that was set by agreement with VASP.", "The gap in r²SCAN is typically 20 to 30% too narrow, by our tests."], "caution": "The crystal's structure or ground state is in some doubt; see the notes after the results.", "structure": {"origin_choice": 2, "cell": {"a": 11.155}, "sites": [["Er", "16c", 0, 0, 0], ["Cd", "8b", 0.375, 0.375, 0.375], ["S", "32e", 0.2425, 0.2425, 0.2425]], "relaxed_in": "r²SCAN", "starting_structure": "a measured one from the Crystallography Open Database"}, "values": {"electron_frohlich_coupling": 1.03, "electron_polaron_binding_meV": 37, "electron_polaron_mass_m_e": 0.31, "hole_frohlich_coupling": 1.99, "hole_polaron_binding_meV": 73, "hole_polaron_mass_m_e": 1.6, "mean_longitudinal_polar_phonon_meV": 36}, "ground_state": {"method": "r²SCAN", "program": "our DFT code", "energy_above_hull_meV_per_atom": 0, "magnetic_order_without_4f_moments": "none"}, "notes_on_the_results": {"notes": ["ε∞ is 5.56 and ε₀ is 13.1, and 1/ε∞ − 1/ε₀, as a mean over directions, is 0.103. The longitudinal polar modes that screen most lie between 29 and 40 meV.", "Electrons, at Γ: the conductivity mass is 0.26, and α uses ⟨√m⟩² = 0.26. Summed over the polar modes, α is 1.03, and with a mean phonon of 36 meV the length √(ħ/2mω) is 20.3 Å. The polaron is bound by 37.4 meV, and its mass is 0.31.", "Holes, at Γ: the conductivity mass is 1.1, and α uses ⟨√m⟩² = 0.97, over 3 bands. Summed over the polar modes, α is 1.99, and with a mean phonon of 36 meV the length √(ħ/2mω) is 10.5 Å. The polaron is bound by 73.2 meV, and its mass is 1.6. The bands' mixing, which is left out, would make the polaron heavier. By direction and band, the masses run from about 0.22 to 3.0 or more, so one mass stands for them only roughly.", "The remaining notes are on the crystal's structure and ground state.", "Learned potentials relaxed some other structures of this formula and put them higher, and DFT didn't calculate them, so one may still be lower."]}, "run_times": {"this_property": ["Our DFT code, r²SCAN DFPT Γ-point phonons, permittivity and Born charges with their ground state (14 atoms, 4×4×4 k-mesh, 6×6×6 k-mesh for the field's response in a reduced basis): 9.8 min on 16 vCPUs (Intel Xeon).", "Our DFT code, r²SCAN single point with band energies (14 atoms, 3×3×3 k-mesh, bands at 49 k-points): 18 s on 16 vCPUs (Intel Xeon).", "Together these used 2.7 vCPU-hours."]}}